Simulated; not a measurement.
{"formula": "Ag2MgCr2O8", "space_group": "Amm2", "property": "elastic stiffness", "method": {"name": "r²SCAN, from the stresses under strains of about 1% with the atoms relaxed, at 0 K", "program": "dft", "known_error": "In our tests of r²SCAN on semiconductors and insulators without moments, the bulk modulus was typically 6% from the measured one (167 crystals), and the shear modulus 4%, mostly too high (57)."}, "notes": ["The constants are the independent ones, in Voigt's notation, with x along a and y in the plane of a and b.", "The first three moduli are a polycrystal's, as Hill's means of Reuss's and Voigt's bounds, and they give the sound speeds and the Debye temperature. The hydrostatic bulk modulus is a single crystal's, in the limit of zero pressure. The minimum conductivity is Cahill's estimate of what vibrations alone would carry in the same solid fully disordered, at high temperature, and isn't the crystal's.", "An elastically stable crystal can still have unstable vibrations.", "The remaining notes are on the crystal's structure and ground state.", "The gap in r²SCAN is typically 20 to 30% too narrow, by our tests."], "values": {"bulk_modulus_GPa": 64.4, "shear_modulus_GPa": 14.5, "young_modulus_GPa": 40.5, "poisson_ratio": 0.4, "elastically_stable": true, "elastic_constants_GPa": {"C11": 115, "C12": 45.2, "C13": 59.8, "C22": 85.5, "C23": 41.8, "C33": 95.8, "C44": 9.7, "C55": 10.9, "C66": 9.4}, "density_g_per_cm3": 4.37, "hydrostatic_bulk_modulus_GPa": 63.3, "bulk_modulus_bounds_GPa": [63.3, 65.5], "shear_modulus_bounds_GPa": [13.0, 16.0], "universal_anisotropy_index": 1.2, "bulk_over_shear_modulus": 4.44, "young_moduli_along_x_y_z_GPa": [72.1, 62.6, 59.7], "linear_compressibilities_along_x_y_z_per_TPa": [2.99, 7.53, 5.29], "longitudinal_sound_speed_km_per_s": 4.38, "transverse_sound_speed_km_per_s": 1.82, "mean_sound_speed_km_per_s": 2.06, "debye_temperature_K": 256, "minimum_lattice_thermal_conductivity_W_per_m_K": 0.78}, "structure": {"cell": {"a": 6.392, "b": 6.246, "c": 8.988}, "sites": [["Ag", "4c", 0.2611, 0, 0], ["Mg", "2a", 0, 0, 0.3453], ["Cr", "2a", 0, 0, 0.6438], ["Cr", "2b", 0.5, 0, 0.362], ["O", "4c", 0.2042, 0, 0.7488], ["O", "4c", 0.2786, 0, 0.2579], ["O", "4d", 0, 0.2089, 0.5233], ["O", "4e", 0.5, 0.2099, 0.4674]], "relaxed_in": "r²SCAN", "starting_structure": "a calculated one from the Materials Project"}, "ground_state": {"method": "r²SCAN", "program": "dft", "energy_above_hull_meV_per_atom": 91, "magnetic_order": "none"}, "run_times": {"this_property": ["r²SCAN relaxation in a fixed cell for the elastic constants, 7 runs (13 atoms, 128 k-points): from 14 s (5 steps) to 35 s (6 steps) on 16 vCPUs, summing to 2.9 min."]}}